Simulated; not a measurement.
{"material": "amorphous Ti₀.₉Y₀.₁O₁.₉₅ on 4H-SiC", "family": "amorphous insulators on GaN and silicon carbide", "design": {"channel": "4H-SiC", "host": "Ti", "guest": "Y", "share": 0.1, "nitrogen": 0}, "what": "one periodic stack of amorphous Ti₀.₉Y₀.₁O₁.₉₅ and 4H-SiC(0001), with two interfaces", "formula": "Ti32Y4C120H24O82Si120", "method": "Quenched from the melt with the learned potential PET-MAD, and partly relaxed in r²SCAN with the channel's inner planes held. The barriers use this stack's line-up, HSE06 edges for the channel, and dielectric-dependent PBE0 edges for the vibrating glass. The channel is two mirrored halves, whose backs are capped with hydrogen and face each other across a gap.", "check_against_measurements": {"summary": "Barriers for holes were compared with 18 photoemission values from three groups, mostly of simple oxides on GaN. A change of insulator within one group's values was 0.63 eV off, against 1.03 eV for predicting no change, but among the metal oxides alone it was hardly better than predicting no change. Barriers for electrons failed the same check (1.6 eV off, no better than no change), and oxynitrides, the interface's own dipole and the other properties are unchecked.", "properties": {"barrier for holes": {"bar": "missed, with an error in a change of 0.63 eV, where 0.5 was allowed and predicting no change gives 1.03", "least_change_taken_as_resolved": "0.65 eV"}}, "failed": {"barrier for electrons": "an error in a change of 1.63 eV, against a bar of 0.50 and 1.60 for predicting no change"}}, "known_limit": "Against 12 measured cases on GaN and SiC, ten of this method's conduction edges were within about 0.8 eV, as often high as low. MgO's was about 3 eV too low, and that of an oxide of Al and Ti 1.5 eV too high. So a change in the barrier for electrons between insulators was no better than predicting none.", "caveats": ["By our own rule, a cell is partly crystallised if its cations' strongest Bragg peak is over half a perfect crystal's. Glassy ones have 0.15 to 0.4 of it, and some lie between.", "The hybrid's gaps of these glasses can miss those of real films by about 2 eV either way. Silica's is 9.9 eV against a measured 8.9 (Afanas'ev and Stesmans, 2000), and MgO's barriers on GaN are 2.3 eV for holes and 0.1 for electrons, against a measured 1.2 and 2.8 (Supardan and colleagues, 2019)."], "quench_ps": 13.8, "partly_crystallised": false, "strongest_bragg_peak_of_the_cations": 0.219, "barriers_ev": {"electrons": -0.253, "holes": 1.776}, "r2scan_gap_at_one_k_point_ev": 1.745, "largest_force_left_ev_angstrom": 0.125, "structure_from_learned_potential": {"lattice_angstrom": [[9.228, 5.328, 0.0], [-9.228, 5.328, 0.0], [0.0, 0.0, 45.621]], "sites_fractional": [["Si", 0.0064, 0.5023, 0.6026], ["Si", 0.1664, 0.8359, 0.6022], ["Si", 0.9993, 0.0011, 0.6002], ["Si", 0.1713, 0.3368, 0.5993], ["Si", 0.3365, 0.6688, 0.5986], ["Si", 0.3324, 0.1699, 0.6016], ["Si", 0.5068, 0.502, 0.6009], ["Si", 0.6696, 0.8378, 0.6003], ["Si", 0.4929, 0.9947, 0.6026], ["Si", 0.6694, 0.339, 0.6026], ["Si", 0.8357, 0.6697, 0.5993], ["Si", 0.8373, 0.1669, 0.6023], ["C", 0.1683, 0.6699, 0.5874], ["C", 0.3319, 0.0023, 0.5878], ["C", 0.167, 0.1682, 0.5869], ["C", 0.3387, 0.5023, 0.5863], ["C", 0.5012, 0.8357, 0.5864], ["C", 0.5012, 0.333, 0.5873], ["C", 0.6694, 0.6697, 0.5864], ["C", 0.8353, 0.003, 0.5863], ["C", 0.6662, 0.1664, 0.5903], ["C", 0.8384, 0.5018, 0.5878], ["C", 0.0022, 0.8357, 0.5867], ["C", 0.0018, 0.3351, 0.5874], ["Si", 0.1663, 0.6673, 0.5458], ["Si", 0.3331, 0.0004, 0.5461], ["Si", 0.1667, 0.1668, 0.5455], ["Si", 0.3346, 0.5003, 0.5452], ["Si", 0.5002, 0.8341, 0.5454], ["Si", 0.5002, 0.3329, 0.5459], ["Si", 0.6669, 0.6671, 0.5454], ["Si", 0.8337, 0.0007, 0.5454], ["Si", 0.6662, 0.1664, 0.5469], ["Si", 0.8344, 0.5, 0.546], ["Si", 0.0005, 0.8337, 0.5455], ["Si", 0.9998, 0.3336, 0.5459], ["C", 0.1667, 0.5, 0.5318], ["C", 0.3333, 0.8333, 0.5318], ["C", 0.1667, 1.0, 0.5318], ["C", 0.3333, 0.3333, 0.5318], ["C", 0.5, 0.6667, 0.5318], ["C", 0.5, 0.1667, 0.5318], ["C", 0.6667, 0.5, 0.5318], ["C", 0.8333, 0.8333, 0.5318], ["C", 0.6667, 1.0, 0.5318], ["C", 0.8333, 0.3333, 0.5318], ["C", 0.0, 0.6667, 0.5318], ["C", 0.0, 0.1667, 0.5318], ["Si", 0.1667, 0.5, 0.4903], ["Si", 0.3333, 0.8333, 0.4903], ["Si", 0.1667, 1.0, 0.4903], ["Si", 0.3333, 0.3333, 0.4903], ["Si", 0.5, 0.6667, 0.4903], ["Si", 0.5, 0.1667, 0.4903], ["Si", 0.6667, 0.5, 0.4903], ["Si", 0.8333, 0.8333, 0.4903], ["Si", 0.6667, 1.0, 0.4903], ["Si", 0.8333, 0.3333, 0.4903], ["Si", 0.0, 0.6667, 0.4903], ["Si", 0.0, 0.1667, 0.4903], ["C", 0.1667, 0.6667, 0.4765], ["C", 0.3333, 0.0, 0.4765], ["C", 0.1667, 0.1667, 0.4765], ["C", 0.3333, 0.5, 0.4765], ["C", 0.5, 0.8333, 0.4765], ["C", 0.5, 0.3333, 0.4765], ["C", 0.6667, 0.6667, 0.4765], ["C", 0.8333, 0.0, 0.4765], ["C", 0.6667, 0.1667, 0.4765], ["C", 0.8333, 0.5, 0.4765], ["C", 0.0, 0.8333, 0.4765], ["C", 0.0, 0.3333, 0.4765], ["Si", 0.1667, 0.6667, 0.4351], ["Si", 0.3333, 0.0, 0.4351], ["Si", 0.1667, 0.1667, 0.4351], ["Si", 0.3333, 0.5, 0.4351], ["Si", 0.5, 0.8333, 0.4351], ["Si", 0.5, 0.3333, 0.4351], ["Si", 0.6667, 0.6667, 0.4351], ["Si", 0.8333, 0.0, 0.4351], ["Si", 0.6667, 0.1667, 0.4351], ["Si", 0.8333, 0.5, 0.4351], ["Si", 0.0, 0.8333, 0.4351], ["Si", 0.0, 0.3333, 0.4351], ["C", 1.0, 0.5, 0.4214], ["C", 0.1667, 0.8333, 0.4214], ["C", 0.0, 0.0, 0.4214], ["C", 0.1667, 0.3333, 0.4214], ["C", 0.3333, 0.6667, 0.4214], ["C", 0.3333, 0.1667, 0.4214], ["C", 0.5, 0.5, 0.4214], ["C", 0.6667, 0.8333, 0.4214], ["C", 0.5, 1.0, 0.4214], ["C", 0.6667, 0.3333, 0.4214], ["C", 0.8333, 0.6667, 0.4214], ["C", 0.8333, 0.1667, 0.4214], ["Si", 1.0, 0.5, 0.3799], ["Si", 0.1667, 0.8333, 0.3799], ["Si", 0.0, 0.0, 0.3799], ["Si", 0.1667, 0.3333, 0.3799], ["Si", 0.3333, 0.6667, 0.3799], ["Si", 0.3333, 0.1667, 0.3799], ["Si", 0.5, 0.5, 0.3799], ["Si", 0.6667, 0.8333, 0.3799], ["Si", 0.5, 1.0, 0.3799], ["Si", 0.6667, 0.3333, 0.3799], ["Si", 0.8333, 0.6667, 0.3799], ["Si", 0.8333, 0.1667, 0.3799], ["C", 0.1667, 0.6667, 0.3661], ["C", 0.3333, 0.0, 0.3661], ["C", 0.1667, 0.1667, 0.3661], ["C", 0.3333, 0.5, 0.3661], ["C", 0.5, 0.8333, 0.3661], ["C", 0.5, 0.3333, 0.3661], ["C", 0.6667, 0.6667, 0.3661], ["C", 0.8333, 0.0, 0.3661], ["C", 0.6667, 0.1667, 0.3661], ["C", 0.8333, 0.5, 0.3661], ["C", 0.0, 0.8333, 0.3661], ["C", 0.0, 0.3333, 0.3661], ["H", 0.1667, 0.6667, 0.3426], ["H", 0.3333, 0.0, 0.3426], ["H", 0.1667, 0.1667, 0.3426], ["H", 0.3333, 0.5, 0.3426], ["H", 0.5, 0.8333, 0.3426], ["H", 0.5, 0.3333, 0.3426], ["H", 0.6667, 0.6667, 0.3426], ["H", 0.8333, 0.0, 0.3426], ["H", 0.6667, 0.1667, 0.3426], ["H", 0.8333, 0.5, 0.3426], ["H", 0.0, 0.8333, 0.3426], ["H", 0.0, 0.3333, 0.3426], ["Si", 0.9983, 0.5016, 0.0014], ["Si", 0.1609, 0.8321, 0.9981], ["Si", 0.9929, 0.0024, 0.9989], ["Si", 0.1607, 0.3344, 0.0007], ["Si", 0.3317, 0.6684, 0.9992], ["Si", 0.3305, 0.1665, 0.0006], ["Si", 0.4901, 0.4951, 0.0006], ["Si", 0.6641, 0.8396, 0.999], ["Si", 0.4929, 0.9996, 0.9995], ["Si", 0.6594, 0.3338, 0.9993], ["Si", 0.8302, 0.6645, 0.9995], ["Si", 0.8284, 0.169, 0.0026], ["C", 0.1647, 0.6696, 0.0135], ["C", 0.3257, 0.9973, 0.0134], ["C", 0.1624, 0.1665, 0.013], ["C", 0.3281, 0.5007, 0.0141], ["C", 0.4978, 0.8351, 0.0138], ["C", 0.4957, 0.3325, 0.0148], ["C", 0.6626, 0.6673, 0.0115], ["C", 0.8298, 0.0015, 0.0146], ["C", 0.6601, 0.1678, 0.0135], ["C", 0.8287, 0.4986, 0.0136], ["C", 0.9958, 0.8346, 0.0123], ["C", 0.9959, 0.335, 0.0151], ["Si", 0.1669, 0.6679, 0.0549], ["Si", 0.3316, 0.9988, 0.0549], ["Si", 0.1659, 0.1664, 0.0549], ["Si", 0.3325, 0.5002, 0.0552], ["Si", 0.4998, 0.8337, 0.0549], ["Si", 0.4994, 0.333, 0.0555], ["Si", 0.6661, 0.667, 0.0544], ["Si", 0.8327, 0.9998, 0.0555], ["Si", 0.6651, 0.1669, 0.0551], ["Si", 0.8322, 0.4995, 0.0551], ["Si", 0.9997, 0.8337, 0.0545], ["Si", 0.9996, 0.3339, 0.0558], ["C", 0.1667, 0.5, 0.0689], ["C", 0.3333, 0.8333, 0.0689], ["C", 0.1667, 1.0, 0.0689], ["C", 0.3333, 0.3333, 0.0689], ["C", 0.5, 0.6667, 0.0689], ["C", 0.5, 0.1667, 0.0689], ["C", 0.6667, 0.5, 0.0689], ["C", 0.8333, 0.8333, 0.0689], ["C", 0.6667, 1.0, 0.0689], ["C", 0.8333, 0.3333, 0.0689], ["C", 0.0, 0.6667, 0.0689], ["C", 0.0, 0.1667, 0.0689], ["Si", 0.1667, 0.5, 0.1104], ["Si", 0.3333, 0.8333, 0.1104], ["Si", 0.1667, 1.0, 0.1104], ["Si", 0.3333, 0.3333, 0.1104], ["Si", 0.5, 0.6667, 0.1104], ["Si", 0.5, 0.1667, 0.1104], ["Si", 0.6667, 0.5, 0.1104], ["Si", 0.8333, 0.8333, 0.1104], ["Si", 0.6667, 1.0, 0.1104], ["Si", 0.8333, 0.3333, 0.1104], ["Si", 0.0, 0.6667, 0.1104], ["Si", 0.0, 0.1667, 0.1104], ["C", 0.1667, 0.6667, 0.1242], ["C", 0.3333, 0.0, 0.1242], ["C", 0.1667, 0.1667, 0.1242], ["C", 0.3333, 0.5, 0.1242], ["C", 0.5, 0.8333, 0.1242], ["C", 0.5, 0.3333, 0.1242], ["C", 0.6667, 0.6667, 0.1242], ["C", 0.8333, 0.0, 0.1242], ["C", 0.6667, 0.1667, 0.1242], ["C", 0.8333, 0.5, 0.1242], ["C", 0.0, 0.8333, 0.1242], ["C", 0.0, 0.3333, 0.1242], ["Si", 0.1667, 0.6667, 0.1656], ["Si", 0.3333, 0.0, 0.1656], ["Si", 0.1667, 0.1667, 0.1656], ["Si", 0.3333, 0.5, 0.1656], ["Si", 0.5, 0.8333, 0.1656], ["Si", 0.5, 0.3333, 0.1656], ["Si", 0.6667, 0.6667, 0.1656], ["Si", 0.8333, 0.0, 0.1656], ["Si", 0.6667, 0.1667, 0.1656], ["Si", 0.8333, 0.5, 0.1656], ["Si", 0.0, 0.8333, 0.1656], ["Si", 0.0, 0.3333, 0.1656], ["C", 1.0, 0.5, 0.1793], ["C", 0.1667, 0.8333, 0.1793], ["C", 0.0, 0.0, 0.1793], ["C", 0.1667, 0.3333, 0.1793], ["C", 0.3333, 0.6667, 0.1793], ["C", 0.3333, 0.1667, 0.1793], ["C", 0.5, 0.5, 0.1793], ["C", 0.6667, 0.8333, 0.1793], ["C", 0.5, 1.0, 0.1793], ["C", 0.6667, 0.3333, 0.1793], ["C", 0.8333, 0.6667, 0.1793], ["C", 0.8333, 0.1667, 0.1793], ["Si", 1.0, 0.5, 0.2208], ["Si", 0.1667, 0.8333, 0.2208], ["Si", 0.0, 0.0, 0.2208], ["Si", 0.1667, 0.3333, 0.2208], ["Si", 0.3333, 0.6667, 0.2208], ["Si", 0.3333, 0.1667, 0.2208], ["Si", 0.5, 0.5, 0.2208], ["Si", 0.6667, 0.8333, 0.2208], ["Si", 0.5, 1.0, 0.2208], ["Si", 0.6667, 0.3333, 0.2208], ["Si", 0.8333, 0.6667, 0.2208], ["Si", 0.8333, 0.1667, 0.2208], ["C", 0.1667, 0.6667, 0.2346], ["C", 0.3333, 0.0, 0.2346], ["C", 0.1667, 0.1667, 0.2346], ["C", 0.3333, 0.5, 0.2346], ["C", 0.5, 0.8333, 0.2346], ["C", 0.5, 0.3333, 0.2346], ["C", 0.6667, 0.6667, 0.2346], ["C", 0.8333, 0.0, 0.2346], ["C", 0.6667, 0.1667, 0.2346], ["C", 0.8333, 0.5, 0.2346], ["C", 0.0, 0.8333, 0.2346], ["C", 0.0, 0.3333, 0.2346], ["H", 0.1667, 0.6667, 0.258], ["H", 0.3333, 0.0, 0.258], ["H", 0.1667, 0.1667, 0.258], ["H", 0.3333, 0.5, 0.258], ["H", 0.5, 0.8333, 0.258], ["H", 0.5, 0.3333, 0.258], ["H", 0.6667, 0.6667, 0.258], ["H", 0.8333, 0.0, 0.258], ["H", 0.6667, 0.1667, 0.258], ["H", 0.8333, 0.5, 0.258], ["H", 0.0, 0.8333, 0.258], ["H", 0.0, 0.3333, 0.258], ["O", 0.9618, 0.0901, 0.8156], ["Ti", 0.6832, 0.5204, 0.6611], ["Ti", 0.285, 0.9539, 0.8159], ["O", 0.3388, 0.8149, 0.8286], ["Ti", 0.3264, 0.947, 0.6692], ["O", 0.4542, 0.9587, 0.6376], ["O", 0.8917, 0.8951, 0.7375], ["O", 0.202, 0.2078, 0.8586], ["O", 0.8552, 0.8936, 0.6801], ["O", 0.102, 0.3659, 0.8185], ["O", 0.1904, 0.3547, 0.6354], ["Ti", 0.2722, 0.1768, 0.7626], ["O", 0.8876, 0.6438, 0.9033], ["O", 0.4018, 0.113, 0.8503], ["Y", 0.7609, 0.8635, 0.8261], ["Ti", 0.8999, 0.2291, 0.8262], ["Ti", 0.6162, 0.2247, 0.7785], ["O", 0.6805, 0.3725, 0.6377], ["O", 0.3208, 0.5569, 0.6867], ["Y", 0.4755, 0.843, 0.9341], ["O", 0.0323, 0.4046, 0.7582], ["O", 0.3388, 0.6748, 0.9641], ["O", 0.8281, 0.1718, 0.9666], ["O", 0.3403, 0.1675, 0.9647], ["O", 0.299, 0.3444, 0.7924], ["Ti", 0.9114, 0.0828, 0.6674], ["O", 0.0363, 0.5049, 0.6385], ["O", 0.0058, 0.5103, 0.9653], ["O", 0.5733, 0.5066, 0.9137], ["O", 0.1186, 0.2087, 0.7525], ["O", 0.4738, 0.2739, 0.7576], ["Y", 0.346, 0.4138, 0.8844], ["O", 0.6003, 0.6226, 0.6831], ["Ti", 0.1607, 0.215, 0.8187], ["O", 0.0622, 0.6878, 0.7412], ["O", 0.6705, 0.85, 0.6352], ["O", 0.642, 0.3393, 0.9632], ["O", 0.0938, 0.1946, 0.6826], ["O", 0.156, 0.8387, 0.6384], ["O", 0.378, 0.2168, 0.9115], ["Ti", 0.2283, 0.0521, 0.8725], ["O", 0.4663, 0.4648, 0.9655], ["Y", 0.5179, 0.78, 0.6694], ["Ti", 0.9484, 0.5124, 0.8761], ["Ti", 0.5744, 0.2864, 0.8522], ["O", 0.4126, 0.1305, 0.6876], ["O", 0.5826, 0.8353, 0.8002], ["O", 0.6079, 0.3363, 0.8131], ["Ti", 0.9234, 0.0796, 0.7374], ["O", 0.5285, 0.5042, 0.6361], ["O", 0.1339, 0.9769, 0.9079], ["O", 0.6619, 0.2328, 0.8827], ["Ti", 0.7785, 0.1547, 0.8861], ["O", 0.3336, 0.659, 0.635], ["O", 0.8681, 0.6781, 0.6893], ["O", 0.3749, 0.323, 0.7065], ["Ti", 0.5029, 0.3522, 0.941], ["O", 0.2396, 0.0212, 0.7399], ["O", 0.4838, 0.0538, 0.7955], ["O", 0.9706, 0.0065, 0.9631], ["O", 0.7915, 0.5034, 0.8537], ["Ti", 0.2102, 0.4352, 0.7711], ["O", 0.232, 0.8514, 0.7827], ["Ti", 0.4543, 0.5202, 0.7139], ["Ti", 0.1961, 0.5013, 0.656], ["O", 0.7814, 0.2396, 0.8019], ["O", 0.7738, 0.0516, 0.7572], ["O", 0.9238, 0.3316, 0.8633], ["O", 0.6182, 0.8164, 0.7158], ["O", 0.8579, 0.1658, 0.6379], ["O", 0.7721, 0.4489, 0.769], ["O", 0.1459, 0.8247, 0.9605], ["Ti", 0.9779, 0.6462, 0.9397], ["O", 0.2832, 0.6183, 0.791], ["O", 0.2307, 0.4745, 0.9141], ["O", 0.4299, 0.8717, 0.7473], ["O", 0.6213, 0.5863, 0.7359], ["O", 0.3358, 0.5191, 0.7429], ["O", 0.6218, 0.1758, 0.7377], ["Ti", 0.2563, 0.1758, 0.6755], ["O", 0.7692, 0.0632, 0.8524], ["O", 0.9464, 0.2077, 0.9153], ["O", 0.9936, 0.9953, 0.636], ["O", 0.9832, 0.5759, 0.8039], ["Ti", 0.2315, 0.6064, 0.8323], ["O", 0.5329, 0.4234, 0.8621], ["Ti", 0.973, 0.8287, 0.6638], ["O", 0.8279, 0.0987, 0.7029], ["Ti", 0.9694, 0.5297, 0.7648], ["O", 0.3573, 0.9365, 0.9111], ["O", 0.8385, 0.6749, 0.6357], ["O", 0.2174, 0.0869, 0.7992], ["Ti", 0.0736, 0.3924, 0.9343], ["O", 0.6733, 0.8687, 0.9631], ["Ti", 0.756, 0.7439, 0.7148], ["Ti", 0.7892, 0.5293, 0.809], ["O", 0.3192, 0.1742, 0.6377], ["O", 0.5322, 0.977, 0.6905], ["O", 0.1397, 0.9177, 0.846], ["Ti", 0.2827, 0.0178, 0.9327], ["O", 0.6956, 0.9932, 0.9127], ["O", 0.7795, 0.6853, 0.8082], ["O", 0.141, 0.3343, 0.9656], ["O", 0.1526, 0.9782, 0.6809], ["Ti", 0.8404, 0.0455, 0.9427], ["Ti", 0.7079, 0.5887, 0.8823], ["Ti", 0.6197, 0.9884, 0.7241], ["O", 0.9868, 0.4944, 0.9153], ["Ti", 0.4258, 0.8271, 0.788], ["O", 0.4766, 0.9965, 0.9642], ["Ti", 0.5293, 0.2613, 0.716], ["Ti", 0.2374, 0.8494, 0.7385], ["O", 0.6587, 0.4038, 0.6947], ["O", 0.2616, 0.8135, 0.6967], ["O", 0.7127, 0.7406, 0.8685], ["O", 0.8467, 0.6521, 0.9634], ["O", 0.3404, 0.5652, 0.8532], ["O", 0.1123, 0.6269, 0.8602]]}, "structure_after_r2scan": {"lattice_angstrom": [[9.228, 5.328, 0.0], [-9.228, 5.328, 0.0], [0.0, 0.0, 45.621]], "sites_fractional": [["Si", 0.0085, 0.5004, 0.6026], ["Si", 0.1669, 0.8321, 0.6009], ["Si", 0.0006, 0.9983, 0.5998], ["Si", 0.1724, 0.3358, 0.5992], ["Si", 0.3385, 0.6672, 0.5989], ["Si", 0.3341, 0.1674, 0.6012], ["Si", 0.5084, 0.4994, 0.6007], ["Si", 0.6699, 0.8348, 0.6007], ["Si", 0.4957, 0.9935, 0.602], ["Si", 0.6714, 0.3361, 0.6017], ["Si", 0.8362, 0.6672, 0.5987], ["Si", 0.84, 0.1642, 0.6025], ["C", 0.1703, 0.6675, 0.5872], ["C", 0.3334, 0.0002, 0.5876], ["C", 0.1683, 0.1668, 0.5871], ["C", 0.3403, 0.5009, 0.5864], ["C", 0.5026, 0.8338, 0.5865], ["C", 0.5024, 0.3306, 0.587], ["C", 0.67, 0.6677, 0.5864], ["C", 0.836, 0.0, 0.5865], ["C", 0.6687, 0.1645, 0.5903], ["C", 0.84, 0.5002, 0.5875], ["C", 0.0028, 0.8333, 0.5864], ["C", 0.0026, 0.333, 0.5874], ["Si", 0.1668, 0.6667, 0.5457], ["Si", 0.3333, 0.0001, 0.5459], ["Si", 0.1668, 0.1666, 0.5455], ["Si", 0.3351, 0.5003, 0.5453], ["Si", 0.5004, 0.8335, 0.5454], ["Si", 0.5002, 0.3325, 0.5458], ["Si", 0.6669, 0.6669, 0.5454], ["Si", 0.8337, 0.0001, 0.5455], ["Si", 0.6669, 0.1659, 0.5468], ["Si", 0.8349, 0.4997, 0.5459], ["Si", 0.0004, 0.8333, 0.5452], ["Si", 0.9999, 0.3331, 0.5459], ["C", 0.1667, 0.5, 0.5318], ["C", 0.3333, 0.8333, 0.5318], ["C", 0.1667, 1.0, 0.5318], ["C", 0.3333, 0.3333, 0.5318], ["C", 0.5, 0.6667, 0.5318], ["C", 0.5, 0.1667, 0.5318], ["C", 0.6667, 0.5, 0.5318], ["C", 0.8333, 0.8333, 0.5318], ["C", 0.6667, 1.0, 0.5318], ["C", 0.8333, 0.3333, 0.5318], ["C", 0.0, 0.6667, 0.5318], ["C", 0.0, 0.1667, 0.5318], ["Si", 0.1667, 0.5, 0.4903], ["Si", 0.3333, 0.8333, 0.4903], ["Si", 0.1667, 1.0, 0.4903], ["Si", 0.3333, 0.3333, 0.4903], ["Si", 0.5, 0.6667, 0.4903], ["Si", 0.5, 0.1667, 0.4903], ["Si", 0.6667, 0.5, 0.4903], ["Si", 0.8333, 0.8333, 0.4903], ["Si", 0.6667, 1.0, 0.4903], ["Si", 0.8333, 0.3333, 0.4903], ["Si", 0.0, 0.6667, 0.4903], ["Si", 0.0, 0.1667, 0.4903], ["C", 0.1667, 0.6667, 0.4765], ["C", 0.3333, 0.0, 0.4765], ["C", 0.1667, 0.1667, 0.4765], ["C", 0.3333, 0.5, 0.4765], ["C", 0.5, 0.8333, 0.4765], ["C", 0.5, 0.3333, 0.4765], ["C", 0.6667, 0.6667, 0.4765], ["C", 0.8333, 0.0, 0.4765], ["C", 0.6667, 0.1667, 0.4765], ["C", 0.8333, 0.5, 0.4765], ["C", 0.0, 0.8333, 0.4765], ["C", 0.0, 0.3333, 0.4765], ["Si", 0.1667, 0.6667, 0.4351], ["Si", 0.3333, 0.0, 0.4351], ["Si", 0.1667, 0.1667, 0.4351], ["Si", 0.3333, 0.5, 0.4351], ["Si", 0.5, 0.8333, 0.4351], ["Si", 0.5, 0.3333, 0.4351], ["Si", 0.6667, 0.6667, 0.4351], ["Si", 0.8333, 0.0, 0.4351], ["Si", 0.6667, 0.1667, 0.4351], ["Si", 0.8333, 0.5, 0.4351], ["Si", 0.0, 0.8333, 0.4351], ["Si", 0.0, 0.3333, 0.4351], ["C", 1.0, 0.5, 0.4214], ["C", 0.1667, 0.8333, 0.4214], ["C", 0.0, 0.0, 0.4214], ["C", 0.1667, 0.3333, 0.4214], ["C", 0.3333, 0.6667, 0.4214], ["C", 0.3333, 0.1667, 0.4214], ["C", 0.5, 0.5, 0.4214], ["C", 0.6667, 0.8333, 0.4214], ["C", 0.5, 1.0, 0.4214], ["C", 0.6667, 0.3333, 0.4214], ["C", 0.8333, 0.6667, 0.4214], ["C", 0.8333, 0.1667, 0.4214], ["Si", 1.0, 0.5, 0.3799], ["Si", 0.1667, 0.8333, 0.3799], ["Si", 0.0, 0.0, 0.3799], ["Si", 0.1667, 0.3333, 0.3799], ["Si", 0.3333, 0.6667, 0.3799], ["Si", 0.3333, 0.1667, 0.3799], ["Si", 0.5, 0.5, 0.3799], ["Si", 0.6667, 0.8333, 0.3799], ["Si", 0.5, 1.0, 0.3799], ["Si", 0.6667, 0.3333, 0.3799], ["Si", 0.8333, 0.6667, 0.3799], ["Si", 0.8333, 0.1667, 0.3799], ["C", 0.1667, 0.6667, 0.3661], ["C", 0.3333, 0.0, 0.3661], ["C", 0.1667, 0.1667, 0.3661], ["C", 0.3333, 0.5, 0.3661], ["C", 0.5, 0.8333, 0.3661], ["C", 0.5, 0.3333, 0.3661], ["C", 0.6667, 0.6667, 0.3661], ["C", 0.8333, 0.0, 0.3661], ["C", 0.6667, 0.1667, 0.3661], ["C", 0.8333, 0.5, 0.3661], ["C", 0.0, 0.8333, 0.3661], ["C", 0.0, 0.3333, 0.3661], ["H", 0.1667, 0.6667, 0.3426], ["H", 0.3333, 0.0, 0.3426], ["H", 0.1667, 0.1667, 0.3426], ["H", 0.3333, 0.5, 0.3426], ["H", 0.5, 0.8333, 0.3426], ["H", 0.5, 0.3333, 0.3426], ["H", 0.6667, 0.6667, 0.3426], ["H", 0.8333, 0.0, 0.3426], ["H", 0.6667, 0.1667, 0.3426], ["H", 0.8333, 0.5, 0.3426], ["H", 0.0, 0.8333, 0.3426], ["H", 0.0, 0.3333, 0.3426], ["Si", 0.9971, 0.4988, 0.0014], ["Si", 0.1627, 0.8314, 0.9985], ["Si", 0.9944, 0.0006, 0.9996], ["Si", 0.1625, 0.3335, 0.0011], ["Si", 0.332, 0.6667, 0.9982], ["Si", 0.3314, 0.1671, 0.001], ["Si", 0.4933, 0.4961, 0.0003], ["Si", 0.6644, 0.8378, 0.9992], ["Si", 0.4928, 0.9991, 0.9989], ["Si", 0.6623, 0.3333, 0.0001], ["Si", 0.8333, 0.6643, 0.9991], ["Si", 0.8291, 0.1671, 0.0024], ["C", 0.1652, 0.6673, 0.013], ["C", 0.3275, 0.9977, 0.0133], ["C", 0.1633, 0.1657, 0.0134], ["C", 0.3303, 0.5007, 0.0137], ["C", 0.4972, 0.8342, 0.0131], ["C", 0.4974, 0.3328, 0.0147], ["C", 0.6651, 0.6672, 0.0113], ["C", 0.8303, 0.0001, 0.0147], ["C", 0.6606, 0.1658, 0.0133], ["C", 0.8299, 0.4985, 0.0139], ["C", 0.9975, 0.8337, 0.0125], ["C", 0.9964, 0.3333, 0.0149], ["Si", 0.167, 0.6673, 0.0548], ["Si", 0.3319, 0.9988, 0.0549], ["Si", 0.1659, 0.1662, 0.0551], ["Si", 0.3329, 0.5004, 0.055], ["Si", 0.4995, 0.8335, 0.0546], ["Si", 0.4996, 0.3331, 0.0555], ["Si", 0.6666, 0.6669, 0.0543], ["Si", 0.8327, 0.9996, 0.0555], ["Si", 0.665, 0.1662, 0.0551], ["Si", 0.8324, 0.4996, 0.0553], ["Si", 0.9998, 0.8334, 0.0546], ["Si", 0.9995, 0.3335, 0.0558], ["C", 0.1667, 0.5, 0.0689], ["C", 0.3333, 0.8333, 0.0689], ["C", 0.1667, 1.0, 0.0689], ["C", 0.3333, 0.3333, 0.0689], ["C", 0.5, 0.6667, 0.0689], ["C", 0.5, 0.1667, 0.0689], ["C", 0.6667, 0.5, 0.0689], ["C", 0.8333, 0.8333, 0.0689], ["C", 0.6667, 1.0, 0.0689], ["C", 0.8333, 0.3333, 0.0689], ["C", 0.0, 0.6667, 0.0689], ["C", 0.0, 0.1667, 0.0689], ["Si", 0.1667, 0.5, 0.1104], ["Si", 0.3333, 0.8333, 0.1104], ["Si", 0.1667, 1.0, 0.1104], ["Si", 0.3333, 0.3333, 0.1104], ["Si", 0.5, 0.6667, 0.1104], ["Si", 0.5, 0.1667, 0.1104], ["Si", 0.6667, 0.5, 0.1104], ["Si", 0.8333, 0.8333, 0.1104], ["Si", 0.6667, 1.0, 0.1104], ["Si", 0.8333, 0.3333, 0.1104], ["Si", 0.0, 0.6667, 0.1104], ["Si", 0.0, 0.1667, 0.1104], ["C", 0.1667, 0.6667, 0.1242], ["C", 0.3333, 0.0, 0.1242], ["C", 0.1667, 0.1667, 0.1242], ["C", 0.3333, 0.5, 0.1242], ["C", 0.5, 0.8333, 0.1242], ["C", 0.5, 0.3333, 0.1242], ["C", 0.6667, 0.6667, 0.1242], ["C", 0.8333, 0.0, 0.1242], ["C", 0.6667, 0.1667, 0.1242], ["C", 0.8333, 0.5, 0.1242], ["C", 0.0, 0.8333, 0.1242], ["C", 0.0, 0.3333, 0.1242], ["Si", 0.1667, 0.6667, 0.1656], ["Si", 0.3333, 0.0, 0.1656], ["Si", 0.1667, 0.1667, 0.1656], ["Si", 0.3333, 0.5, 0.1656], ["Si", 0.5, 0.8333, 0.1656], ["Si", 0.5, 0.3333, 0.1656], ["Si", 0.6667, 0.6667, 0.1656], ["Si", 0.8333, 0.0, 0.1656], ["Si", 0.6667, 0.1667, 0.1656], ["Si", 0.8333, 0.5, 0.1656], ["Si", 0.0, 0.8333, 0.1656], ["Si", 0.0, 0.3333, 0.1656], ["C", 1.0, 0.5, 0.1793], ["C", 0.1667, 0.8333, 0.1793], ["C", 0.0, 0.0, 0.1793], ["C", 0.1667, 0.3333, 0.1793], ["C", 0.3333, 0.6667, 0.1793], ["C", 0.3333, 0.1667, 0.1793], ["C", 0.5, 0.5, 0.1793], ["C", 0.6667, 0.8333, 0.1793], ["C", 0.5, 1.0, 0.1793], ["C", 0.6667, 0.3333, 0.1793], ["C", 0.8333, 0.6667, 0.1793], ["C", 0.8333, 0.1667, 0.1793], ["Si", 1.0, 0.5, 0.2208], ["Si", 0.1667, 0.8333, 0.2208], ["Si", 0.0, 0.0, 0.2208], ["Si", 0.1667, 0.3333, 0.2208], ["Si", 0.3333, 0.6667, 0.2208], ["Si", 0.3333, 0.1667, 0.2208], ["Si", 0.5, 0.5, 0.2208], ["Si", 0.6667, 0.8333, 0.2208], ["Si", 0.5, 1.0, 0.2208], ["Si", 0.6667, 0.3333, 0.2208], ["Si", 0.8333, 0.6667, 0.2208], ["Si", 0.8333, 0.1667, 0.2208], ["C", 0.1667, 0.6667, 0.2346], ["C", 0.3333, 0.0, 0.2346], ["C", 0.1667, 0.1667, 0.2346], ["C", 0.3333, 0.5, 0.2346], ["C", 0.5, 0.8333, 0.2346], ["C", 0.5, 0.3333, 0.2346], ["C", 0.6667, 0.6667, 0.2346], ["C", 0.8333, 0.0, 0.2346], ["C", 0.6667, 0.1667, 0.2346], ["C", 0.8333, 0.5, 0.2346], ["C", 0.0, 0.8333, 0.2346], ["C", 0.0, 0.3333, 0.2346], ["H", 0.1667, 0.6667, 0.258], ["H", 0.3333, 0.0, 0.258], ["H", 0.1667, 0.1667, 0.258], ["H", 0.3333, 0.5, 0.258], ["H", 0.5, 0.8333, 0.258], ["H", 0.5, 0.3333, 0.258], ["H", 0.6667, 0.6667, 0.258], ["H", 0.8333, 0.0, 0.258], ["H", 0.6667, 0.1667, 0.258], ["H", 0.8333, 0.5, 0.258], ["H", 0.0, 0.8333, 0.258], ["H", 0.0, 0.3333, 0.258], ["O", 0.9945, 0.0748, 0.8166], ["Ti", 0.6884, 0.5127, 0.6597], ["Ti", 0.3296, 0.9394, 0.8154], ["O", 0.3836, 0.8007, 0.8277], ["Ti", 0.3231, 0.9353, 0.666], ["O", 0.4584, 0.9585, 0.6372], ["O", 0.9162, 0.8777, 0.7372], ["O", 0.2439, 0.1776, 0.8582], ["O", 0.8646, 0.8853, 0.6799], ["O", 0.1409, 0.3502, 0.8209], ["O", 0.1924, 0.3574, 0.6351], ["Ti", 0.3054, 0.158, 0.7635], ["O", 0.9039, 0.6201, 0.9037], ["O", 0.4452, 0.0992, 0.8486], ["Y", 0.7932, 0.8518, 0.8256], ["Ti", 0.9371, 0.2192, 0.8275], ["Ti", 0.6541, 0.2171, 0.7779], ["O", 0.6844, 0.3661, 0.637], ["O", 0.3306, 0.5432, 0.6866], ["Y", 0.4823, 0.8442, 0.9334], ["O", 0.0606, 0.3832, 0.7608], ["O", 0.3394, 0.6731, 0.9627], ["O", 0.8265, 0.1652, 0.9663], ["O", 0.3437, 0.1715, 0.965], ["O", 0.3303, 0.3206, 0.7934], ["Ti", 0.9241, 0.0752, 0.6664], ["O", 0.0412, 0.5042, 0.6383], ["O", 0.9985, 0.5015, 0.9651], ["O", 0.5945, 0.4973, 0.9122], ["O", 0.1535, 0.1915, 0.7532], ["O", 0.5035, 0.2602, 0.7566], ["Y", 0.3744, 0.3841, 0.8831], ["O", 0.6099, 0.6153, 0.6831], ["Ti", 0.1941, 0.1888, 0.8201], ["O", 0.1089, 0.6681, 0.7386], ["O", 0.6691, 0.8428, 0.6357], ["O", 0.6523, 0.3382, 0.9638], ["O", 0.1111, 0.1869, 0.6801], ["O", 0.1547, 0.83, 0.6373], ["O", 0.4059, 0.2141, 0.9129], ["Ti", 0.2781, 0.0166, 0.875], ["O", 0.4802, 0.4736, 0.9648], ["Y", 0.5234, 0.7762, 0.6714], ["Ti", 0.986, 0.5063, 0.8764], ["Ti", 0.6132, 0.2753, 0.8501], ["O", 0.4272, 0.1137, 0.6859], ["O", 0.6197, 0.8208, 0.798], ["O", 0.643, 0.3313, 0.8112], ["Ti", 0.9565, 0.0651, 0.7391], ["O", 0.5332, 0.4986, 0.636], ["O", 0.156, 0.9823, 0.9088], ["O", 0.693, 0.2272, 0.8826], ["Ti", 0.802, 0.1428, 0.8862], ["O", 0.3387, 0.6584, 0.6355], ["O", 0.8783, 0.6674, 0.6885], ["O", 0.3911, 0.3061, 0.7064], ["Ti", 0.5186, 0.3565, 0.9421], ["O", 0.2746, 0.006, 0.7395], ["O", 0.5219, 0.0442, 0.7945], ["O", 0.9741, 0.0013, 0.9636], ["O", 0.8296, 0.4961, 0.8526], ["Ti", 0.239, 0.4109, 0.7724], ["O", 0.2719, 0.8348, 0.7819], ["Ti", 0.4688, 0.504, 0.713], ["Ti", 0.2012, 0.5013, 0.6566], ["O", 0.8192, 0.2356, 0.8036], ["O", 0.8138, 0.047, 0.7595], ["O", 0.9553, 0.3227, 0.8645], ["O", 0.6422, 0.8113, 0.7165], ["O", 0.8655, 0.1596, 0.6382], ["O", 0.8089, 0.438, 0.7678], ["O", 0.1546, 0.8248, 0.9607], ["Ti", 0.9943, 0.6437, 0.941], ["O", 0.321, 0.5985, 0.7916], ["O", 0.2523, 0.4342, 0.9126], ["O", 0.4651, 0.8613, 0.7465], ["O", 0.6349, 0.5728, 0.7354], ["O", 0.3521, 0.4987, 0.7429], ["O", 0.6561, 0.1709, 0.7375], ["Ti", 0.2707, 0.168, 0.6759], ["O", 0.8019, 0.0537, 0.8524], ["O", 0.9556, 0.2014, 0.9164], ["O", 0.9968, 0.9879, 0.6357], ["O", 0.02, 0.5725, 0.8017], ["Ti", 0.2764, 0.592, 0.8327], ["O", 0.567, 0.4069, 0.8608], ["Ti", 0.9787, 0.819, 0.6633], ["O", 0.8685, 0.0983, 0.7057], ["Ti", 0.0058, 0.5166, 0.7638], ["O", 0.3701, 0.9474, 0.9063], ["O", 0.8389, 0.6697, 0.6352], ["O", 0.2469, 0.0607, 0.7998], ["Ti", 0.0998, 0.3883, 0.9325], ["O", 0.6721, 0.8656, 0.9632], ["Ti", 0.7688, 0.7326, 0.715], ["Ti", 0.8274, 0.5222, 0.8079], ["O", 0.3241, 0.1673, 0.6375], ["O", 0.5984, 0.9969, 0.6893], ["O", 0.189, 0.8881, 0.8479], ["Ti", 0.2977, 0.0236, 0.9342], ["O", 0.7054, 0.9823, 0.9121], ["O", 0.8177, 0.6782, 0.8066], ["O", 0.1488, 0.3311, 0.9659], ["O", 0.1611, 0.9661, 0.681], ["Ti", 0.8437, 0.0381, 0.9439], ["Ti", 0.734, 0.5729, 0.8814], ["Ti", 0.6682, 0.9967, 0.7232], ["O", 0.0615, 0.5294, 0.9148], ["Ti", 0.4592, 0.8056, 0.7863], ["O", 0.4723, 0.9945, 0.963], ["Ti", 0.5492, 0.2419, 0.7143], ["Ti", 0.2787, 0.8373, 0.7377], ["O", 0.6672, 0.3911, 0.6937], ["O", 0.3086, 0.8123, 0.6935], ["O", 0.7467, 0.7279, 0.8672], ["O", 0.8585, 0.6553, 0.9632], ["O", 0.3865, 0.5552, 0.854], ["O", 0.1438, 0.6079, 0.8573]]}, "definitions": "The barrier for holes is the channel's valence edge less the insulator's, and that for electrons is the insulator's conduction edge less the channel's. By our own rule, the glass's valence edge passes over one filled level for every 20 anions, which in oxides usually puts it 0.2 to 0.7 eV under the highest, and with nitrogen can put it further. Its conduction edge passes over up to as many empty levels that are spread over fewer than ten atoms.", "run_times": ["r²SCAN and HSE06 on the channel's crystal (8 atoms): 8 s on 16 vCPUs (Intel Xeon).", "melt, quench and vibrations of the glass with PET-MAD, 6 runs (106 atoms): 1,101 to 1,842 s each on 4 vCPUs (AMD EPYC, Intel Xeon).", "r²SCAN relaxation of the glass in the DFT code, 6 runs (106 atoms): 194 to 820 s each on 16 vCPUs (Intel Xeon).", "levels of the glass in the DFT code, once with HSE06 and twice with dielectric-dependent PBE0, 6 runs (106 atoms): 251 to 844 s each on 16 vCPUs (AMD EPYC, Intel Xeon).", "melt and quench of the insulator on the channel with PET-MAD, 10 runs (286 atoms): 835 to 1,881 s each on 16 vCPUs (AMD EPYC, Intel Xeon).", "r²SCAN relaxation of the stack in the DFT code, 10 runs (382 atoms): 216 to 406 s each on 16 vCPUs (AMD EPYC, Intel Xeon)."]}